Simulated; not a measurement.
{"formula": "Sr2Ag4Sn3Bi", "space_group": "P-4m2", "property": "optical response and colour of a metal", "method": {"name": "r²SCAN", "program": "dft", "known_error": "In our tests on 21 metals, its reflectance near 633 nm missed the measured one by 4 percentage points in the median, but by 19 to 28 in copper, TiN and AuAl₂, and in an earlier test by 38 in VN."}, "notes": ["The spectrum is that of independent particles, without local fields or spin–orbit coupling. The free electrons' damping isn't calculated, but taken as 0.1 eV. The transitions between bands are smeared by 0.1 eV, and their lifetimes, which would smooth peaks and dips, are left out.", "A reflectance is a flat surface's at normal incidence, and the colour is that of its mirror reflection in daylight. They and ε are means over polarisations. The film is free-standing and has that mean ε, and the sunlight is AM1.5G. The sphere is far smaller than the wavelength, and a value for a range is a mean over photon energy. The dip is the lowest clear local minimum from 390 to 750 nm, and its place is only rough.", "r²SCAN puts the filled d bands of Ag too high, so any transitions from them begin too low, in a true metal by some tenths of an eV.", "The lowest plasmon is taken as the first energy at which ε₁ rises through zero with an ε₂ under 2, or under 5 if that zero is sharp. The strongest peak of energy loss can lie far higher. Over 8 eV ε₁ often grazes zero, so the plasmon can be many eV wide, and another zero could have counted. Its energy hasn't been tested against measurement.", "The remaining notes are on the crystal's structure and ground state.", "r²SCAN puts grey tin, the reference for Sn, about 0.1 eV per atom too far below white tin, the metal (against the real difference in Mehl et al., arXiv:2010.07168). So a metal's formation energy can be about 0.1 eV too high for each Sn atom, as our fit to measured intermetallics also finds, with a wide scatter. That changes its energy above the hull only where elemental Sn is a competing phase."], "values": {"unscreened_plasma_energy_of_free_electrons_eV": 4.17, "least_unscreened_plasma_energy_over_polarisations_eV": 3.72, "polarisation_of_plasmon_and_onset": "across c", "lowest_plasmon_eV": 11.28, "interband_onset_eV": null, "reflectance_percent": {"450 nm": 47, "550 nm": 35, "633 nm": 53, "650 nm": 55}, "permittivity_at_633_nm": {"ε1": -3.9, "ε2": 7.1}, "dip_in_reflectance": {"wavelength_nm": 520, "reflectance_percent": 32}, "interband_ε2": {"0.5 eV": 97, "0.75 eV": 46, "1 eV": 25, "1.25 eV": 14, "1.5 eV": 9.1, "2 eV": 6.6, "3 eV": 12, "5 eV": 5.4}, "plasmonic_quality_−ε1/ε2_at_633_nm": 0.56, "colour_CIELAB": {"L*": 69, "a*": 17, "b*": -8, "C*": 19}, "sunlight_absorbed_by_an_opaque_piece_percent": 37, "daylight_through_a_10_nm_film_percent": 49, "width_of_hyperbolic_range_eV": 0.0, "absorption_of_a_small_sphere_in_water_um2_per_um3": {"400 to 700 nm": 22, "700 to 1350 nm": 6.8}, "mean_interband_ε2_from_800_to_2500_nm": 34}, "structure": {"cell": {"a": 4.742, "c": 11.699}, "sites": [["Sr", "2g", 0, 0.5, 0.2351], ["Ag", "1a", 0, 0, 0], ["Ag", "1b", 0.5, 0.5, 0], ["Ag", "2g", 0, 0.5, 0.6445], ["Sn", "1c", 0.5, 0.5, 0.5], ["Sn", "2g", 0, 0.5, 0.8742], ["Bi", "1d", 0, 0, 0.5]], "relaxed_in": "r²SCAN", "starting_structure": "a calculated one from the Alexandria database"}, "ground_state": {"method": "r²SCAN", "program": "dft", "energy_above_hull_meV_per_atom": 55, "magnetic_order": "none"}, "notes_on_the_results": {"notes": ["The free electrons' plasma energy is 4.17 eV (4.4 across c and 3.7 along c). The plasmon is given for light polarised across c, where the crystal conducts best. That polarisation's ε₁ first rises through zero at 2.27 eV, but with an ε₂ of 6.2 that is too damped to count as a plasmon. The lowest zero that is sharp, or has little loss, is the plasmon at 11.28 eV.", "Up to 8 eV, the mean ε₂ of the transitions between bands has a local peak of 14 at 2.7 eV. For light polarised across c, the ε₂ of the transitions between bands is already over 1 at 0.3 eV, the lowest energy that is looked at, so no onset is given. A clear window, in which it stays under 1 just above the plasmon, is looked for only where the plasmon lies under 5 eV.", "At 633 nm, by axis, ε is −5.9 + 6.8i across c and 0.12 + 7.6i along c. Depending on the polarisation, it reflects 60% across c and 37% along c, a contrast of 23 points.", "Between 0.5 and 5 eV, a small sphere of it in water absorbs with its most prominent peak at 2.08 eV, where its cross-section for each volume is 32 μm² per μm³ and ε is −3.5 + 6.0i for the polarisation that absorbs most. By 5 eV that cross-section has risen further, to 93. The sphere's plasmon needs ε₁ near −3.5 and a small ε₂.", "From 2.70 eV to 3.12 eV, ε₁ is negative for one polarisation and positive for another, and that is the widest of several such stretches. But to count as hyperbolic it has to be larger in size than ε₂ in both, and no such range is 0.05 eV wide. Within that stretch it comes nearest at 2.84 eV, where ε is −1.9 + 13i across c and 1.9 + 13i along c."]}, "run_times": {"this_property": ["r²SCAN single point with independent-particle optics (10 atoms, 256 k-points, 128-point k-mesh for the optics, 161 bands, k·p interpolation between the k-points): 2.4 min on 4 vCPUs (AMD EPYC)."]}}